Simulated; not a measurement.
{"formula": "Hf3MoFe8", "space_group": "R3m", "property": "magnetic ground state among collinear orders", "method": {"name": "r²SCAN", "program": "dft", "known_error": "On metals of V to Ni other than oxides and halides in our tests, it told rightly whether a magnet has a net moment or is an antiferromagnet in 82 of 96, made strong magnets' net moments 14% too large on average, and gave moments to 13 of 22 that have no magnetic order. Its competing phases and elements may have used any of our builds. Put on one zero, their energies agreed within 0.13 meV per atom in nine of ten, but about one magnetic run in fifty ended in another state."}, "notes": ["The moments are spins alone, and a site's is that within a sphere whose radius is about 0.4 of its atom's shortest bond.", "A label such as Hf1 counts that element's sites, in the structure's order.", "The values with spin–orbit coupling rest on a further run, with no atom moved and the spins started along c. All the others leave it out.", "The polarisation is averaged over about 0.1 eV.", "Moments that are too large can reverse the polarisation's sign, as they do in iron.", "r²SCAN puts the magnetic metals Cr, Fe and Co too low in energy beside many of their compounds, so one that has been made can seem unstable, most of all where that element is among its competing phases.", "In our tests r²SCAN made most magnetic metals' net moments too large, a few by over half. A weak moment can be several times too large, and even a large one may not be real."], "caution": "Some of these results are doubtful; see the notes after them.", "structure": {"cell": {"a": 4.93, "c": 24.152}, "sites": [["Hf", "3a", 0, 0, 0], ["Hf", "3a", 0, 0, 0.1276], ["Hf", "3a", 0, 0, 0.5066], ["Mo", "3a", 0, 0, 0.6287], ["Fe", "3a", 0, 0, 0.3152], ["Fe", "3a", 0, 0, 0.8158], ["Fe", "9b", 0.167, 0.833, 0.3984], ["Fe", "9b", 0.1673, 0.8327, 0.8992]], "relaxed_in": "r²SCAN", "starting_structure": "a calculated one from the Alexandria database"}, "values": {"magnetic_order": "ferrimagnetic", "kind_of_order_is_decided_in_this_method": true, "net_moment_μB_per_formula_unit": 16.88, "magnetisation_T": 1.16, "site_moments_μB": {"Hf1": -0.35, "Hf2": -0.6, "Hf3": -0.46, "Mo": 0.45, "Fe1": 2.58, "Fe2": 2.41, "Fe3": 2.51, "Fe4": 2.5}, "spin_polarisation_at_fermi_level_percent": 7, "with_spin_orbit": {"sizes_of_spin_moments_μB": {"Hf": {"from": 0.35, "to": 0.6}, "Mo": 0.43, "Fe": {"from": 2.41, "to": 2.58}}, "net_spin_moment_μB_per_formula_unit": 16.85}, "without_it_on_the_same_k_points": {"sizes_of_spin_moments_μB": {"Hf": {"from": 0.35, "to": 0.61}, "Mo": 0.43, "Fe": {"from": 2.41, "to": 2.58}}, "net_spin_moment_μB_per_formula_unit": 16.83}, "list_of_orders": [{"order": "parallel spins on Fe1, Fe2, Fe3 and Fe4 with Hf2 opposed", "energy_meV_per_magnetic_atom": 0}, {"order": "spins opposed in all of the Fe1–Fe4 pairs at 2.45 Å, none of the Fe1–Fe3 pairs at 2.47 Å, none of the Fe2–Fe4 pairs at 2.47 Å and none of the Fe2–Fe3 pairs at 2.48 Å", "energy_meV_per_magnetic_atom": 25}, {"order": "spins opposed in none of the Fe1–Fe4 pairs at 2.45 Å, all of the Fe1–Fe3 pairs at 2.47 Å, none of the Fe2–Fe4 pairs at 2.47 Å and none of the Fe2–Fe3 pairs at 2.48 Å", "energy_meV_per_magnetic_atom": 46}]}, "ground_state": {"method": "r²SCAN", "program": "dft", "energy_above_hull_meV_per_atom": 57}, "notes_on_the_results": {"notes": ["By their coarse meshes of k-points, the list's energies can be several meV off.", "This is the lowest state found from 20 collinear starts. The list's distances and energies, per Fe, are from rougher runs with fewer k-points, on the structure relaxed from parallel spins. With the two compared states relaxed and with the full k-points, the best other state whose large spins aren't parallel lies 21 meV per Fe higher. The best other state turns over less often than the simplest orders do, as with two layers up and two down, or unevenly, as with one spin in four. Against parallel spins, the lowest of the simplest lies at +88 meV per Fe with the full k-points. The list leaves out further states, from +74 up."]}}